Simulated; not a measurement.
{"formula": "TiPd12Au3", "space_group": "P4/mmm", "property": "Mössbauer parameters", "of": {"nucleus": "197Au"}, "method": {"name": "r²SCAN", "program": "dft", "known_error": "Those of linear gold(I) were 11 to 38% too small, and those of square-planar gold(III) up to 1.9 mm/s off, most of all where the measured one is near zero. These runs use the DFT code's usual PAW data, as the ground state did."}, "notes": ["The hyperfine field rests on the calculated magnetic order, leaves out its orbital and dipolar parts, which can be as large, and isn't given as a value. It has hardly been tested at this nucleus, and may be several times off.", "Spin–orbit coupling is left out, which can move the gradients at and beside Au. In our tests it moved some heavy elements' by next to nothing, and Bi's in Bi₂Se₃ by over half.", "The gradients are those of the magnetic state, whose order, uneven filling of the orbitals or slight distortion can give a site a gradient or an asymmetry that the structure's symmetry forbids."], "caution": "Some of these results are doubtful; see the notes after them.", "structure": {"cell": {"a": 3.943, "c": 15.802}, "sites": [["Ti", "1a", 0, 0, 0], ["Pd", "1c", 0.5, 0.5, 0], ["Pd", "1d", 0.5, 0.5, 0.5], ["Pd", "2h", 0.5, 0.5, 0.2462], ["Pd", "4i", 0, 0.5, 0.1179], ["Pd", "4i", 0, 0.5, 0.374], ["Au", "1b", 0, 0, 0.5], ["Au", "2g", 0, 0, 0.2473]], "relaxed_in": "r²SCAN", "starting_structure": "a calculated one from the Alexandria database"}, "values": {"sites": {"Au1": {"isomer_shift_mm_per_s": null, "quadrupole_splitting_mm_per_s": null, "contact_hyperfine_field_T": null}, "Au2": {"isomer_shift_mm_per_s": null, "quadrupole_splitting_mm_per_s": 0.24, "Vzz_1e21_V_per_m2": 2.28, "asymmetry": 0, "Vzz_axis": "along c", "contact_hyperfine_field_T": null}}}, "ground_state": {"method": "r²SCAN", "program": "dft", "energy_above_hull_meV_per_atom": 15, "magnetic_order": "ferromagnetic", "kind_of_order_is_decided_in_this_method": false}, "notes_on_the_results": {"notes": ["The parameters are for atoms at rest. Velocities are for the γ ray of 77.3 keV. The splitting has the sign of eQVzz, for the ground level's tabulated quadrupole moment Q of +547 mb (Stone, IAEA, INDC(NDS)-0833, 2021). A site's number counts its element's sites in the structure's order.", "At Au1 the isomer shift comes out as +0.99 mm/s.", "At Au1 the calculation gives a quadrupole splitting of 0.00 mm/s, from Vzz = +0.021 along c and η = 0 (a coarser mesh of k-points changes it by 0.01 mm/s), with Vzz in 10²¹ V/m². The mesh changes the quadrupole splitting by more than its size, so it isn't given as a value.", "At Au1 the calculation gives a contact hyperfine field of −3.6 T, counted as positive along the crystal's net spin moment.", "At Au2 the isomer shift comes out as +1.32 mm/s.", "At Au2 the calculation gives a contact hyperfine field of +1.4 T, counted as positive along the crystal's net spin moment.", "By Löwdin's projections in the DFT code, Au1's d orbitals hold 9.70 electrons, and dxy + dx²−y² − (dxz + dyz)/2 − dz² is 0.00, with z along the axis of Vzz; Au2's d orbitals hold 9.72 electrons, and dxy + dx²−y² − (dxz + dyz)/2 − dz² is 0.00, with z along the axis of Vzz. These counts move charge from anions to cations, so they compare only between sites with like neighbours, and to about 0.03 electron. A positive imbalance makes Vzz more positive, but uneven p orbitals, which aren't counted, often outweigh it.", "The isomer shift is against a source in Pt, from the density at the nucleus by a straight line that is fitted to the measured shifts of 12 sites. It misses those by nearly a fifth of their range, so the shift isn't given as a value.", "The remaining notes are on the crystal's structure and ground state.", "The magnetic order is undecided, since the lowest states are too close to rank with confidence. DFT often gives a metal weak moments that the real one lacks, so this one's may not be real."]}, "run_times": {"this_property": ["r²SCAN single point with electric field gradients (16 atoms, 768 k-points, spin-polarised): 1.8 min on 16 vCPUs (Intel Xeon).", "r²SCAN single point with electric field gradients on a coarser k-mesh as a check (16 atoms, 392 k-points, spin-polarised): 4.2 min on 4 vCPUs (Intel Xeon).", "r²SCAN single point (16 atoms, 1,152 k-points, spin-polarised): 90 s on 16 vCPUs (AMD EPYC).", "Together these used 69 vCPU-minutes."]}}